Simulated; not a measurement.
{"formula": "CaCu2Si8O20", "space_group": "P-42_1c", "property": "effective masses", "method": {"name": "r²SCAN without spin–orbit coupling or phonons, as the bare bands' conductivity masses, averaged over each edge's carriers at 300 K", "program": "The DFT code and BoltzTraP2 26.3.1"}, "notes": ["A carrier's mass is the harmonic mean over directions.", "The distance to the next band is the least at one k-point, among the states within 0.1 eV of the edge.", "A density-of-states mass gives the effective density of states at 300 K, and can lie under the conductivity mass where a band isn't parabolic.", "Values are capped at 50 mₑ. A heavier mass is only rough, and the interpolation's noise can make it far too light.", "The remaining notes are on the crystal's structure and ground state.", "In our tests on oxides and fluorides of Cu or Ag that is beyond divalent, the gap in r²SCAN was typically 45 to 65% narrower than HSE06's, which may itself be too wide."], "caution": "Some of these results are doubtful; see the notes after them.", "structure": {"cell": {"a": 7.217, "c": 15.182}, "sites": [["Ca", "2a", 0, 0, 0], ["Cu", "4d", 0, 0.5, 0.0872], ["Si", "8e", 0.1846, 0.2572, 0.3534], ["Si", "8e", 0.1825, 0.7448, 0.8531], ["O", "8e", 0.0338, 0.7345, 0.3742], ["O", "8e", 0.0384, 0.2263, 0.8759], ["O", "8e", 0.1005, 0.2687, 0.0817], ["O", "8e", 0.098, 0.7283, 0.5866], ["O", "8e", 0.2119, 0.2247, 0.2487]], "relaxed_in": "r²SCAN", "starting_structure": "a calculated one from the Materials Project"}, "values": {"electron_mass_mₑ": 40, "electron_masses_by_direction_mₑ": {"in the ab plane": 26, "along c": "over 50"}, "electron_density_of_states_mass_mₑ": 27, "effective_density_of_conduction_states_at_300_K_per_cm3": 3.5e+21, "conduction_bottom_at": "M", "distance_to_the_next_conduction_band_eV": 0.0, "hole_mass_mₑ": 17, "hole_masses_by_direction_mₑ": {"in the ab plane": 17, "along c": 17}, "hole_density_of_states_mass_mₑ": 17, "effective_density_of_valence_states_at_300_K_per_cm3": 1.7e+21, "valence_top_at": "Γ", "distance_to_the_next_valence_band_eV": 0.0}, "ground_state": {"method": "r²SCAN", "program": "dft", "energy_above_hull_meV_per_atom": 71, "magnetic_order": "none"}, "notes_on_the_results": {"notes": ["Electrons, whose edge lies at M: 26.5 mₑ in the ab plane and 2700 along c, with a harmonic mean of 39.6. Their density-of-states mass, with all bands and valleys, is 27.0 mₑ. Four bands meet at the edge, to within 5 meV.", "The valence band comes within 0.02 eV of its top at M too.", "Two bands meet at the valence top, to within 5 meV.", "The gap of these bands, 1.78 eV, is well under HSE06's with spin–orbit coupling, 3.31, but HSE06 can overstate the gaps of such compounds, so either may be the nearer."], "on_the_method": {"known_error": "We have no test on bands as narrow as its electrons' and holes', whose masses depend strongly on the functional, and whose real carriers often hop as small polarons."}}, "run_times": {"this_property": ["r²SCAN single point with band energies, 5 runs (62 atoms, 16 k-points): from 10 s (bands at 1 k-point) to 13 min (bands at 320 k-points) on 16 vCPUs, summing to 24 min.", "BoltzTraP2, band interpolation and Boltzmann transport (62 atoms, 17 bands, 64 irreducible k-points): 7 s on 4 vCPUs (Intel Xeon).", "Together these used 6.3 vCPU-hours."]}}